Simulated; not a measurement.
{"formula": "Sc7Mg5", "space_group": "Cm", "property": "magnetic ground state among collinear orders", "method": {"name": "r²SCAN", "program": "dft", "known_error": "On metals with no moment on V to Ni or in an f shell in our tests, it told rightly whether a magnet has a net moment or is an antiferromagnet in 4 of 7, gave moments to 7 of 18 that have no magnetic order, and made weak magnets' moments several times too large. Its competing phases and elements may have used any of our builds. Put on one zero, their energies agreed within 0.13 meV per atom in nine of ten, but about one magnetic run in fifty ended in another state."}, "notes": ["The moments are spins alone, and a site's is that within a sphere whose radius is about 0.4 of its atom's shortest bond.", "A label such as Sc1 counts that element's sites, in the structure's order.", "r²SCAN can give a metal moments that are too large, or that the real one lacks, and can choose the wrong order."], "caution": "Some of these results are doubtful; see the notes after them.", "values": {"magnetic_order": "antiferromagnetic", "kind_of_order_is_decided_in_this_method": true, "net_moment_μB_per_formula_unit": 0.0, "site_moments_μB": {"Sc1": [0.26, -0.26], "Sc2": [0.33, -0.33], "Sc3": [0.38, -0.38], "Sc4": [0.25, -0.25], "Sc5": [0.23, -0.23], "Sc6": [0.5, -0.5], "Sc7": [0.29, -0.29], "Mg4": [0.05, -0.05]}, "list_of_orders": [{"order": "the ground state's order (spins opposed in all of the Sc5–Sc7 pairs at 3.17 Å, all of the Sc1–Sc2 pairs at 3.21 Å, all of the Sc3–Sc4 pairs at 3.25 Å, none of the Sc1–Sc4 pairs at 3.29 Å and all of the Sc4–Sc5 pairs at 5.20 Å)", "energy_meV_per_magnetic_atom": -3.5}, {"order": "spins opposed in all of the Sc1–Sc2 pairs at 3.21 Å, all of the Sc3–Sc4 pairs at 3.25 Å and all of the Sc1–Sc4 pairs at 3.29 Å (0.2 to 0.5 μB on only 6/7 of the Sc)", "energy_meV_per_magnetic_atom": -1.3}, {"order": "parallel spins (0.2 to 0.5 μB on only 6/7 of the Sc)", "energy_meV_per_magnetic_atom": 0}]}, "structure": {"cell": {"a": 16.689, "b": 3.295, "c": 11.95, "beta": 118.47}, "sites": [["Sc", "2a", 0, 0, 0], ["Sc", "2a", 0.0317, 0, 0.7518], ["Sc", "2a", 0.1627, 0, 0.5019], ["Sc", "2a", 0.1981, 0, 0.2548], ["Sc", "2a", 0.3649, 0, 0.7508], ["Sc", "2a", 0.4977, 0, 0.5036], ["Sc", "2a", 0.833, 0, 0.5048], ["Mg", "2a", 0.3299, 0, 0.9979], ["Mg", "2a", 0.5277, 0, 0.2498], ["Mg", "2a", 0.6671, 0, 0.0039], ["Mg", "2a", 0.6963, 0, 0.7514], ["Mg", "2a", 0.8632, 0, 0.2496]], "relaxed_in": "r²SCAN", "starting_structure": "a calculated one from the Alexandria database"}, "ground_state": {"method": "r²SCAN", "program": "dft", "energy_above_hull_meV_per_atom": 37}, "notes_on_the_results": {"notes": ["By their coarse meshes of k-points, the list's energies can be several meV off.", "Spins are parallel out to 3.22 Å, and opposed in all of the Sc1–Sc2 pairs at 3.25 Å and in none of the Sc1–Sc4 pairs at 3.26 Å. That leaves out the Sc atoms with smaller moments. The spins form (1 0 −1) layers 1.6 to 2.2 Å apart, three up and three down.", "This is the lowest state found from 42 collinear starts. The list's distances and energies, per magnetic atom, are from rougher runs with fewer k-points, on the structure relaxed from parallel spins. With the two compared states relaxed and with the full k-points, this state lies 4.9 meV per magnetic atom below parallel spins. The list leaves out further states, from +0.8 up. The atoms that count as magnetic here are 6/7 of the Sc."]}}